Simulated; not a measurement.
{"formula": "La4Zr3O12", "space_group": "P-1", "property": "refractive index and optical absorption", "method": {"name": "r²SCAN by independent particles, moved to HSE06's gap, without excitons, local fields, phonons or spin–orbit coupling", "program": "dft", "known_error": "In our tests on 54 crystals with direct gaps over 1.2 eV, it missed the refractive index measured below the gap by 3% on average, while Abbe numbers were about a quarter too high, and absorption near the edge was often only half the measured."}, "notes": ["r²SCAN misplaces the f levels of La, so the transitions from or to them are unreliable.", "Coordinates of k are in the reciprocal axes of the conventional cell.", "The remaining notes are on the crystal's structure and ground state.", "The gap in r²SCAN is typically 20 to 30% too narrow, by our tests."], "caution": "The crystal's structure or ground state is in some doubt; see the notes after the results.", "values": {"refractive_index_at_long_wavelengths": 2.03, "electronic_permittivity": 4.12, "refractive_index_at_589_nm": 2.07, "refractive_index_at_589_nm_by_polarisation": {"at 48° from b": 2.04, "at 35° from c": 2.07, "at 44° from b": 2.09}, "birefringence_at_long_wavelengths": 0.038, "birefringence_at_589_nm": 0.041, "abbe_number": 39, "onset_of_direct_absorption_at_1_per_μm_eV": 5.55, "onset_above_band_gap_eV": 0.34, "onset_of_direct_absorption_at_10_per_μm_eV": 6.0, "direct_absorption_at_589_nm_per_μm": 0, "efficiency_of_an_ideal_solar_cell_0.5_μm_thick_by_direct_absorption_percent": 0.0}, "structure": {"cell": {"a": 6.603, "b": 6.745, "c": 13.155, "alpha": 98.85, "beta": 98.51, "gamma": 99.38}, "sites": [["La", "2i", 0.1216, 0.1281, 0.3976], ["La", "2i", 0.1912, 0.3899, 0.682], ["La", "2i", 0.2148, 0.3927, 0.18], ["La", "2i", 0.3505, 0.7056, 0.9554], ["Zr", "2i", 0.1066, 0.1391, 0.9028], ["Zr", "2i", 0.3526, 0.6655, 0.4505], ["Zr", "2i", 0.4836, 0.9893, 0.7456], ["O", "2i", 0.0504, 0.841, 0.9585], ["O", "2i", 0.0573, 0.401, 0.846], ["O", "2i", 0.101, 0.8139, 0.4624], ["O", "2i", 0.1112, 0.4448, 0.3463], ["O", "2i", 0.1774, 0.0545, 0.7268], ["O", "2i", 0.202, 0.0204, 0.2027], ["O", "2i", 0.3104, 0.3812, 0.0177], ["O", "2i", 0.3351, 0.4184, 0.5297], ["O", "2i", 0.4103, 0.0664, 0.9011], ["O", "2i", 0.4247, 0.6902, 0.7808], ["O", "2i", 0.4393, 0.7185, 0.3053], ["O", "2i", 0.5003, 0.1353, 0.4067]], "relaxed_in": "r²SCAN", "starting_structure": "a guess, made by putting other elements into another crystal's structure, and relaxing or resizing it with learned potentials"}, "ground_state": {"method": "r²SCAN", "program": "dft", "energy_above_hull_meV_per_atom": 67, "magnetic_order": "none"}, "notes_on_the_results": {"notes": ["Every transition is moved up by 1.08 eV, which makes the least direct gap 5.28 eV, as in HSE06. The band gap in HSE06 is 5.21 eV, and without phonons nothing is absorbed between the two.", "The transition across r²SCAN's least direct gap, at a point near k = (−0.25, 0.05, 0.08), is forbidden or nearly so: its Kane energy 2|p|²/m is under 0.01 eV. The first transition at that point whose mean Kane energy is 1 eV or more lies 1.35 eV higher.", "The polarisations' onsets lie close together: their spread, from where one reaches 1 per μm to where all do, is 0.08 eV.", "Up to 12 eV, the mean ε₂, smoothed by 0.1 eV, has peaks of 5.8 at 7.5 eV and 6.0 at 10.3 eV.", "The onsets share the error of HSE06's gap. In our tests on crystals other than halides to which it gave 4 to 6 eV, HSE06 missed 14 measured band gaps by 0.4 eV on average, nearly always too narrow, and 28 edges of absorption by as much, either way.", "The remaining notes are on the crystal's structure and ground state.", "Another structure of this formula, one built by analogy with a form of Y₄Zr₃O₁₂, in space group P-1 too but with its atoms arranged differently, lies 26 meV per atom below the crystal."]}, "run_times": {"this_property": ["HSE06 single point with band energies (38 atoms, 12 k-points, bands at 8 k-points): 40 s on 16 vCPUs (AMD EPYC).", "r²SCAN single point with independent-particle optics (38 atoms, 36 k-points, 396 bands, k·p interpolation between the k-points): 2.9 min on 16 vCPUs (AMD EPYC).", "r²SCAN single point with independent-particle optics (38 atoms, 36 k-points, 1 k-point for the optics, 193 empty bands): 37 s on 16 vCPUs (AMD EPYC).", "Together these used 67 vCPU-minutes."]}}